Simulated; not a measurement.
{"series": "SiH4* + Cl* → SiH3* + HCl* on CoSi(100)", "what_changes": "the layer that covers the face", "about": "These values are gathered from the members' own records, and the series may have further members that aren't given here. A pair of members is compared in the methods that have both. The methods disagree on it if two put it in opposite orders, each by more than any stated margin, and it's otherwise too close to tell if one is within that margin. Signs are counted likewise. A percentage is null where the mean size is within the margin. Agreement between methods doesn't show that they're right.", "quantities": [{"quantity": "the top above the reactants, in eV", "methods_and_checks": ["Plane-wave PAW DFT. rev-vdW-DF2 made the structures and vibrations, from starts that learned potentials proposed, and r²SCAN+rVV10, optB88-vdW and RPBE are single points on those structures. optB88-vdW is close kin to rev-vdW-DF2, so their agreement shows little. RPBE has no dispersion, so it binds large fragments too weakly, to the slab and to each other. A star marks what is adsorbed. Energies are electronic, with no zero-point energy unless they say so. PET-MAD ran with D3 dispersion. A covered cell keeps its whole layer, and no barrier to getting through that is counted. Against 15 barriers of small molecules on Ru, Rh, Ir and NiAl, derived from measurements (three are those of functionals that match molecular beams, one of them RPBE), the mean absolute error was 0.41 eV (46% of the mean size) in rev-vdW-DF2, 0.50 (55%) in r²SCAN+rVV10, 0.35 (39%) in optB88-vdW and 0.16 (18%) in RPBE. On average rev-vdW-DF2 put the 7 from the gas 0.56 eV (77%) too low, the 5 splittings on the surface 0.29 eV (31%) too low and the 3 recombinations 0.28 eV (22%) too high. In rev-vdW-DF2, 29 differences between them of over 0.2 eV (0.87 on average) were 58% off, and 86% had the right sign. So rev-vdW-DF2 missed our pass mark (0.2 eV and 25%, with differences under 50% off and 85% right in sign). RPBE met it. Trends between faces are barely tested. No measured case had a halogen, a precursor or a large ligand, or was on Mo or a silicide. That check is of clean faces. Among spectators only two values were checked, water's binding among O on Ru and CO's barrier to burning among O on Rh (with 0.44 of a layer, against the measured 0.5), and the mean absolute error was 0.18 eV (20% of the mean size) in rev-vdW-DF2, 0.33 (37%) in r²SCAN+rVV10, 0.18 (21%) in optB88-vdW and 0.27 (30%) in RPBE. These are too few for a pass."], "members": [{"member": "none", "rev-vdW-DF2": 0.66, "r²SCAN+rVV10": 0.71, "optB88-vdW": 0.69, "RPBE": 0.68}, {"member": "Cl*, 10 in the cell, or 8.5 a nm²", "note": "Its own record lists doubts. ", "rev-vdW-DF2": 1.94, "r²SCAN+rVV10": 1.87, "optB88-vdW": 2.3, "RPBE": 2.8}], "agreement": {"margin": 0.05, "all methods but RPBE": {"on_each_member's_sign": {"agree": 2, "disagree": 0}, "on_each_pair's_order": {"agree": 1, "disagree": 0}}, "all methods": {"on_each_member's_sign": {"agree": 2, "disagree": 0}, "on_each_pair's_order": {"agree": 1, "disagree": 0}}, "r²SCAN+rVV10 against rev-vdW-DF2": {"on_each_member's_sign": {"agree": 2, "disagree": 0}, "on_each_pair's_order": {"agree": 1, "disagree": 0}, "mean_difference": -0.01, "mean_absolute_difference_as_percent_of_the_mean_size": 4.6, "mean_absolute_difference_in_changes_between_members_as_percent_of_their_mean_size": 9.4}, "optB88-vdW against rev-vdW-DF2": {"on_each_member's_sign": {"agree": 2, "disagree": 0}, "on_each_pair's_order": {"agree": 1, "disagree": 0}, "mean_difference": 0.195, "mean_absolute_difference_as_percent_of_the_mean_size": 15.0, "mean_absolute_difference_in_changes_between_members_as_percent_of_their_mean_size": 25.8}, "RPBE against rev-vdW-DF2": {"on_each_member's_sign": {"agree": 2, "disagree": 0}, "on_each_pair's_order": {"agree": 1, "disagree": 0}, "mean_difference": 0.44, "mean_absolute_difference_as_percent_of_the_mean_size": 33.8, "mean_absolute_difference_in_changes_between_members_as_percent_of_their_mean_size": 65.6}}}]}